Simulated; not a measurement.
{"material": "amorphous Si₇₄Mg₂₆ oxide", "family": "silicate glasses and oxynitrides", "design": {"base": "Si", "second": "Mg", "second_percent": 26, "third": null, "third_percent": 0, "fourth": null, "fourth_percent": 0, "nitrogen": 0}, "nominal_atomic_percent": {"Mg": 9.49, "O": 63.5, "Si": 27.01}, "method": "One cell of this glass, which learned potentials quenched from the melt and DFT then relaxed. One cell's values scatter about the glass's. Springs kept the hot anions from pairing. So fast a quench leaves more disorder than a real glass has, and the composition may really crystallise or unmix. VASP then calculated the cells in r²SCAN+rVV10 at one k-point, without spin. A cell counts as relaxed if no force is over 0.15 eV/Å. A learned potential proposes how the ions follow a strain or a field, and directions in which it slides are pinned. That can leave one cell's modulus a fifth too high. The moduli are Voigt's averages, an upper bound. Neighbours are counted within 1.32 times the cation's usual distance to its three nearest anions, and their means are over the cations. The mean bond length averages each kind of bond's median. The formation energy is from the elements' crystals and molecules, whose runs had their own cutoff and k-meshes, with no correction. The electrons' responses are plain r²SCAN's. The spectrum is of independent electrons on a finer mesh, with the empty bands raised by HSE06's shift. Tauc's line is fitted where α is 30,000 to 200,000 per cm, and no gap is given where it ends well below the cells' lowest transitions. The index is at 633 nm, from ε∞ in a finite field, with that spectrum's dispersion.", "check_against_measurements": {"summary": "Against measurements on dense films and bulk glasses of oxides and oxynitrides, this method's mean error, and its root-mean-square error in a change, were: density 1% low and 5% (45 cases); Young's modulus 18% low and 21% (29 cases); index 1% high and 3% (34 cases); dielectric constant κ 3% low and 37% (76 cases); Tauc gap 13% low and 23% (31 cases, and 1 with no value). Over amorphous materials of all sorts, they were 1% high and 2% for 50 bond lengths, and 1% high and 13% for 53 coordination numbers. No formation energy or thermal conductivity was compared.", "properties": {"density": {"bar": "met", "least_change_taken_as_resolved": "12%"}, "Young's modulus": {"bar": "missed, with an error in a change of 21% (23% among films), against a bar of 11% and 64% for predicting no change", "least_change_taken_as_resolved": "26%"}, "refractive index": {"bar": "missed, with an error in a change of 4.1% among films, against a bar of 3.5% and 19% for predicting no change", "least_change_taken_as_resolved": "7%"}, "dielectric constant κ": {"bar": "missed, with an error in a change of 37% (45% among films), against a bar of 15% and 90% for predicting no change", "least_change_taken_as_resolved": "45%"}, "Tauc gap": {"bar": "missed, with an error in a change of 23%, against a bar of 9% and 39% for predicting no change", "least_change_taken_as_resolved": "26%"}, "mean bond length": {"bar": "missed, with an error in a change of 2.7% among films, against a bar of 2% and 22% for predicting no change", "least_change_taken_as_resolved": "4%"}, "mean coordination number": {"bar": "missed, with an error in a change of 13% (15% among films), against a bar of 10% and 69% for predicting no change", "least_change_taken_as_resolved": "17%"}}}, "atoms_in_the_cell": {"Mg": 9, "O": 63, "Si": 27}, "density_g_per_cm3": 2.427, "youngs_modulus_gpa": 67.508, "mean_coordination": 4.167, "mean_bond_length_angstrom": 1.736, "formation_energy_ev_per_atom": -2.952, "static_dielectric_constant": 5.262, "refractive_index": 1.513, "tauc_gap_ev": 6.43, "bulk_modulus_gpa": 38.214, "shear_modulus_gpa": 27.998, "electronic_dielectric_constant": 2.264, "hse06_gap_between_levels_at_gamma_ev": 5.912, "failures": [], "structure_from_the_learned_potential": {"cubic_cell_side_angstrom": 11.095, "positions_angstrom": {"Mg": [[3.08, 8.532, 3.887], [5.73, 9.36, 4.717], [5.258, 10.596, 7.896], [5.227, 5.014, 8.692], [4.206, 0.634, 10.588], [8.43, 5.467, 9.438], [8.492, 8.268, 10.324], [10.081, 1.303, 5.896], [8.32, 10.215, 2.475]], "O": [[5.407, 10.896, 5.885], [8.308, 9.868, 9.316], [5.872, 8.659, 8.271], [0.894, 1.911, 4.148], [2.622, 3.026, 7.735], [2.125, 3.327, 10.302], [6.383, 5.435, 10.201], [6.447, 7.949, 10.914], [0.914, 6.033, 4.663], [0.886, 4.774, 8.343], [4.489, 1.142, 3.714], [9.459, 4.925, 7.767], [4.026, 7.665, 9.931], [6.869, 3.122, 1.356], [2.299, 0.865, 6.177], [3.808, 0.755, 8.41], [2.81, 7.534, 7.603], [3.279, 5.692, 5.806], [5.024, 10.141, 10.018], [4.785, 6.547, 1.145], [10.048, 6.771, 2.947], [7.831, 3.095, 9.229], [4.513, 9.636, 3.125], [10.427, 9.4, 3.059], [7.681, 9.787, 4.26], [7.22, 5.765, 1.523], [5.268, 4.641, 2.852], [8.754, 1.743, 0.106], [3.631, 0.43, 1.28], [9.42, 1.057, 8.673], [10.342, 3.314, 9.567], [1.386, 7.163, 9.84], [7.829, 7.162, 8.712], [7.332, 5.934, 6.637], [1.341, 8.542, 4.603], [8.624, 10.715, 6.689], [0.302, 7.813, 1.005], [6.847, 0.82, 8.249], [4.473, 2.201, 6.163], [9.821, 6.601, 10.385], [2.312, 4.004, 3.897], [10.824, 2.748, 6.92], [8.184, 3.512, 6.03], [6.616, 1.963, 4.726], [7.185, 0.421, 1.73], [7.781, 4.064, 3.567], [4.316, 8.106, 5.406], [0.749, 5.248, 0.417], [5.224, 6.526, 7.389], [6.11, 1.595, 10.6], [3.162, 4.574, 1.234], [9.838, 8.742, 5.511], [7.221, 8.422, 6.26], [2.361, 10.869, 3.612], [3.254, 5.362, 9.065], [10.782, 4.202, 3.389], [5.306, 3.149, 8.572], [1.196, 2.952, 1.7], [0.197, 10.856, 5.161], [3.201, 6.359, 3.259], [8.869, 8.657, 1.246], [9.159, 1.768, 4.301], [9.532, 5.672, 5.236]], "Si": [[8.59, 5.031, 6.353], [10.56, 5.683, 4.025], [0.989, 3.246, 3.282], [2.238, 4.066, 8.857], [6.813, 7.345, 7.477], [1.585, 0.589, 4.763], [3.832, 11.086, 2.775], [8.297, 11.03, 8.293], [6.214, 6.397, 0.38], [0.242, 6.679, 10.915], [2.409, 5.506, 4.473], [5.263, 1.24, 5.131], [9.16, 2.249, 9.738], [4.092, 5.499, 2.146], [6.436, 2.217, 9.092], [6.808, 4.386, 2.34], [11.075, 9.294, 4.597], [3.925, 7.026, 6.508], [8.366, 9.409, 5.663], [1.773, 4.022, 0.635], [10.69, 3.846, 8.019], [5.349, 8.627, 9.833], [10.167, 8.119, 2.029], [7.98, 2.771, 4.579], [3.329, 1.685, 7.185], [7.227, 1.651, 0.779], [2.805, 6.999, 9.128]]}}, "structure_relaxed_by_dft": {"cubic_cell_side_angstrom": 11.075, "positions_angstrom": {"Mg": [[3.069, 8.53, 3.873], [5.719, 9.328, 4.698], [5.234, 10.567, 7.877], [5.228, 5.017, 8.689], [4.182, 0.643, 10.543], [8.418, 5.465, 9.445], [8.496, 8.259, 10.288], [10.08, 1.296, 5.909], [8.289, 10.185, 2.445]], "O": [[5.393, 10.867, 5.87], [8.264, 9.848, 9.275], [5.85, 8.639, 8.251], [0.903, 1.896, 4.134], [2.619, 3.039, 7.695], [2.146, 3.317, 10.274], [6.379, 5.429, 10.202], [6.451, 7.947, 10.902], [0.897, 6.015, 4.658], [0.885, 4.78, 8.341], [4.467, 1.141, 3.701], [9.43, 4.914, 7.768], [4.034, 7.645, 9.933], [6.839, 3.125, 1.352], [2.311, 0.855, 6.159], [3.805, 0.766, 8.394], [2.815, 7.544, 7.599], [3.264, 5.682, 5.806], [5.018, 10.133, 9.992], [4.794, 6.566, 1.176], [10.006, 6.755, 2.947], [7.814, 3.094, 9.206], [4.517, 9.613, 3.103], [10.406, 9.382, 3.061], [7.661, 9.761, 4.231], [7.223, 5.765, 1.542], [5.265, 4.645, 2.872], [8.719, 1.736, 0.107], [3.613, 0.435, 1.261], [9.4, 1.056, 8.648], [10.33, 3.305, 9.565], [1.39, 7.159, 9.836], [7.808, 7.143, 8.7], [7.307, 5.921, 6.617], [1.336, 8.508, 4.603], [8.598, 10.702, 6.658], [0.316, 7.795, 1.025], [6.824, 0.828, 8.219], [4.479, 2.206, 6.14], [9.806, 6.595, 10.377], [2.312, 3.995, 3.889], [10.818, 2.756, 6.907], [8.15, 3.482, 6.041], [6.616, 1.933, 4.69], [7.136, 0.414, 1.726], [7.781, 4.043, 3.57], [4.304, 8.093, 5.387], [0.752, 5.232, 0.421], [5.21, 6.512, 7.375], [6.086, 1.596, 10.572], [3.171, 4.588, 1.222], [9.809, 8.718, 5.506], [7.192, 8.409, 6.241], [2.362, 10.822, 3.598], [3.258, 5.362, 9.043], [10.763, 4.187, 3.361], [5.276, 3.154, 8.555], [1.222, 2.931, 1.687], [0.203, 10.826, 5.16], [3.188, 6.356, 3.264], [8.85, 8.643, 1.236], [9.169, 1.753, 4.307], [9.501, 5.632, 5.226]], "Si": [[8.563, 5.006, 6.354], [10.526, 5.659, 4.013], [0.994, 3.23, 3.268], [2.244, 4.065, 8.831], [6.794, 7.329, 7.46], [1.59, 0.574, 4.748], [3.829, 11.061, 2.753], [8.27, 11.018, 8.259], [6.214, 6.399, 0.401], [0.249, 6.667, 10.907], [2.393, 5.495, 4.472], [5.259, 1.232, 5.11], [9.141, 2.244, 9.722], [4.091, 5.503, 2.157], [6.413, 2.222, 9.067], [6.803, 4.381, 2.351], [11.052, 9.268, 4.599], [3.913, 7.019, 6.497], [8.339, 9.39, 5.642], [1.787, 4.012, 0.629], [10.671, 3.847, 8.016], [5.35, 8.616, 9.823], [10.144, 8.101, 2.03], [7.978, 2.748, 4.579], [3.33, 1.694, 7.16], [7.19, 1.651, 0.778], [2.807, 6.995, 9.12]]}}, "run_times": ["melt and quench on the learned potential PET-MAD-S 1.6 (with VASP's single points, to correct its pressure), 6 runs (99 to 101 atoms): 4,742 to 7,083 s each on 4 vCPUs (AMD EPYC, Intel Xeon).", "r²SCAN+rVV10 relaxation in VASP, 6 runs (99 to 101 atoms): 214 to 867 s each on 16 vCPUs (AMD EPYC, Intel Xeon).", "r²SCAN response to a field in VASP, 4 runs (99 to 101 atoms): 795 to 1,487 s each on 16 vCPUs (AMD EPYC, Intel Xeon).", "r²SCAN response to a field in VASP (again, by damped steps, as the Born charges had missed their sum rule) (99 atoms): 2,618 s on 16 vCPUs (AMD EPYC).", "r²SCAN+rVV10 force constants in VASP, 4 runs (99 to 101 atoms): 373 to 743 s each on 16 vCPUs (AMD EPYC, Intel Xeon).", "r²SCAN+rVV10 elastic constants in VASP, 6 runs (99 to 101 atoms): 732 to 1,144 s each on 16 vCPUs (AMD EPYC, Intel Xeon).", "HSE06 levels in VASP, 4 runs (99 to 101 atoms): 128 to 178 s each on 16 vCPUs (AMD EPYC).", "r²SCAN optical spectrum in VASP, 4 runs (99 to 101 atoms): 324 to 607 s each on 16 vCPUs (AMD EPYC, Intel Xeon)."]}